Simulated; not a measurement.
{"formula": "V2Co21B6", "space_group": "Fm-3m", "property": "phonon spectrum", "method": {"name": "harmonic phonons by finite displacements in r²SCAN", "program": "The DFT code for the forces and phonopy 4.13 for the interpolation, with our own scripts for the force constants and sums", "known_error": "In our tests on crystals that r²SCAN makes magnetic metals, the highest optical frequency at Γ, without any longitudinal shift, was typically 4% from the measured one and at worst 19% (12 crystals), but it gave a stable ferromagnet (hcp Co) a large imaginary mode in two programs."}, "notes": ["The force constants are from frozen waves at 3 distinct wavevectors, on a superlattice that is at least 14 Å across.", "The electrons are smeared by 0.15 eV, which weakens any anomaly that comes from the Fermi surface.", "The sums over the modes are given whether or not the crystal survives to each temperature, and leave out anharmonicity, thermal expansion, the electrons' part and the spins' part.", "The forces are those of its calculated ferrimagnetic order at 0 K.", "The k-points can move a metal's low modes far: in our tests a denser mesh raised one by half in one metal, and made a large imaginary one real in another.", "An instability that the Fermi surface causes between the calculated wavevectors could be missed, as could a weak one to a uniform strain.", "The Debye temperature is that of a Debye spectrum with the same mean frequency, and can lie far from the usual one, which rests on the sound waves.", "The dispersion's lines are in the reciprocal axes of the conventional cell, and run from Γ up to the wave that doubles the primitive cell. A point with * is interpolated, which is least sure for the lowest branches, and can make a real mode imaginary.", "The remaining notes are on the crystal's structure and ground state.", "r²SCAN puts the magnetic metals Cr, Fe and Co too low in energy beside many of their compounds, so one that has been made can seem unstable, most of all where that element is among its competing phases.", "r²SCAN can give a metal moments that are too large, or that the real one lacks, and can choose the wrong order."], "structure": {"cell": {"a": 10.367}, "sites": [["V", "8c", 0.25, 0.25, 0.25], ["Co", "4a", 0, 0, 0], ["Co", "32f", 0.3803, 0.3803, 0.3803], ["Co", "48h", 0, 0.1712, 0.1712], ["B", "24e", 0.2753, 0, 0]], "relaxed_in": "r²SCAN", "starting_structure": "a calculated one from the Materials Project"}, "values": {"has_imaginary_modes": false, "highest_frequency_cm-1": 594, "optical_frequencies_at_gamma_cm-1": [122, 122, 122, 153, 153, 153, 154, 154, 154, 156, 156, 175, 175, 175, 189, 190, 190, 190, 190, 190, 195, 195, 195, 210, 210, 210, 217, 217, 217, 225, 225, 225, 227, 227, 227, 237, 238, 238, 238, 246, 254, 254, 254, 257, 257, 261, 274, 274, 274, 278, 278, 278, 282, 282, 288, 288, 288, 296, 304, 304, 304, 310, 310, 310, 324, 324, 482, 482, 482, 494, 494, 502, 573, 573, 573, 580, 580, 580, 582, 582, 582, 593, 593, 593], "frequencies_at_zone_boundary_cm-1": {"L": [92, 92, 94, 94, 138, 139, 139, 154, 155, 159, 159, 164, 164, 165, 166, 169, 169, 173, 173, 176, 177, 190, 190, 195, 195, 202, 217, 217, 217, 221, 223, 223, 223, 225, 225, 226, 226, 233, 234, 234, 240, 242, 242, 242, 248, 249, 249, 256, 256, 262, 262, 273, 275, 275, 277, 277, 289, 290, 292, 293, 297, 297, 303, 303, 306, 312, 312, 315, 315, 486, 489, 489, 493, 493, 500, 576, 576, 578, 578, 578, 579, 583, 588, 588, 588, 594, 594], "X": [113, 113, 116, 116, 128, 128, 140, 140, 144, 144, 157, 161, 163, 163, 164, 166, 174, 176, 176, 185, 189, 196, 197, 197, 197, 206, 207, 212, 212, 217, 217, 222, 228, 228, 229, 229, 235, 235, 236, 236, 238, 239, 242, 244, 244, 245, 247, 254, 254, 261, 261, 266, 269, 269, 272, 272, 286, 293, 293, 293, 294, 294, 300, 304, 306, 306, 309, 310, 334, 482, 490, 490, 491, 497, 500, 573, 574, 574, 579, 579, 580, 582, 587, 591, 591, 593, 593]}, "dispersion_cm-1": {"(ζ, 0, 0)": {"ζ = 0": [0, 0, 0, 122, 122, 122, 153, 153, 153, 154, 154, 154, 156, 156, 175, 175, 175, 189, 190, 190, 190, 190, 190, 195, 195, 195, 210, 210, 210, 217, 217, 217, 225, 225, 225, 227, 227, 227, 237, 238, 238, 238, 246, 254, 254, 254, 257, 257, 261, 274, 274, 274, 278, 278, 278, 282, 282, 288, 288, 288, 296, 304, 304, 304, 310, 310, 310, 324, 324, 482, 482, 482, 494, 494, 502, 573, 573, 573, 580, 580, 580, 582, 582, 582, 593, 593, 593], "ζ = 1/2*": [62, 62, 103, 124, 124, 138, 138, 140, 152, 152, 156, 156, 162, 163, 163, 163, 168, 181, 181, 183, 188, 193, 197, 197, 197, 206, 206, 208, 208, 219, 219, 223, 229, 231, 231, 231, 232, 233, 233, 237, 238, 241, 241, 244, 251, 251, 252, 256, 260, 263, 269, 269, 275, 276, 276, 277, 282, 290, 290, 296, 297, 299, 299, 307, 308, 308, 309, 312, 329, 483, 486, 486, 493, 495, 501, 575, 575, 577, 578, 578, 578, 581, 587, 587, 590, 593, 593], "ζ = 1": [113, 113, 116, 116, 128, 128, 140, 140, 144, 144, 157, 161, 163, 163, 164, 166, 174, 176, 176, 185, 189, 196, 197, 197, 197, 206, 207, 212, 212, 217, 217, 222, 228, 228, 229, 229, 235, 235, 236, 236, 238, 239, 242, 244, 244, 245, 247, 254, 254, 261, 261, 266, 269, 269, 272, 272, 286, 293, 293, 293, 294, 294, 300, 304, 306, 306, 309, 310, 334, 482, 490, 490, 491, 497, 500, 573, 574, 574, 579, 579, 580, 582, 587, 591, 591, 593, 593]}, "(ζ, ζ, 0)": {"ζ = 0": [0, 0, 0, 122, 122, 122, 153, 153, 153, 154, 154, 154, 156, 156, 175, 175, 175, 189, 190, 190, 190, 190, 190, 195, 195, 195, 210, 210, 210, 217, 217, 217, 225, 225, 225, 227, 227, 227, 237, 238, 238, 238, 246, 254, 254, 254, 257, 257, 261, 274, 274, 274, 278, 278, 278, 282, 282, 288, 288, 288, 296, 304, 304, 304, 310, 310, 310, 324, 324, 482, 482, 482, 494, 494, 502, 573, 573, 573, 580, 580, 580, 582, 582, 582, 593, 593, 593], "ζ = 1/2*": [76, 86, 117, 119, 132, 134, 137, 143, 149, 153, 156, 157, 159, 163, 165, 167, 173, 174, 180, 182, 189, 190, 192, 193, 203, 206, 207, 213, 216, 218, 222, 223, 223, 226, 227, 231, 232, 233, 233, 235, 238, 243, 244, 244, 245, 248, 253, 255, 255, 258, 267, 268, 272, 274, 277, 280, 284, 289, 292, 294, 295, 300, 300, 305, 305, 307, 309, 318, 323, 484, 488, 490, 493, 494, 500, 575, 576, 576, 578, 579, 579, 583, 585, 588, 590, 593, 594], "ζ = 1": [113, 113, 116, 116, 128, 128, 140, 140, 144, 144, 157, 161, 163, 163, 164, 166, 174, 176, 176, 185, 189, 196, 197, 197, 197, 206, 207, 212, 212, 217, 217, 222, 228, 228, 229, 229, 235, 235, 236, 236, 238, 239, 242, 244, 244, 245, 247, 254, 254, 261, 261, 266, 269, 269, 272, 272, 286, 293, 293, 293, 294, 294, 300, 304, 306, 306, 309, 310, 334, 482, 490, 490, 491, 497, 500, 573, 574, 574, 579, 579, 580, 582, 587, 591, 591, 593, 593]}, "(ζ, ζ, ζ)": {"ζ = 0": [0, 0, 0, 122, 122, 122, 153, 153, 153, 154, 154, 154, 156, 156, 175, 175, 175, 189, 190, 190, 190, 190, 190, 195, 195, 195, 210, 210, 210, 217, 217, 217, 225, 225, 225, 227, 227, 227, 237, 238, 238, 238, 246, 254, 254, 254, 257, 257, 261, 274, 274, 274, 278, 278, 278, 282, 282, 288, 288, 288, 296, 304, 304, 304, 310, 310, 310, 324, 324, 482, 482, 482, 494, 494, 502, 573, 573, 573, 580, 580, 580, 582, 582, 582, 593, 593, 593], "ζ = 1/4*": [49, 49, 96, 120, 120, 136, 143, 143, 147, 153, 157, 157, 162, 162, 168, 168, 171, 180, 182, 182, 191, 191, 192, 199, 199, 202, 204, 204, 214, 219, 223, 224, 224, 228, 228, 231, 232, 232, 233, 238, 239, 240, 240, 249, 250, 250, 254, 255, 255, 270, 270, 274, 274, 274, 278, 278, 282, 288, 294, 294, 294, 299, 305, 305, 308, 309, 309, 321, 321, 484, 485, 485, 494, 494, 501, 575, 575, 575, 578, 578, 581, 581, 585, 585, 591, 593, 593], "ζ = 1/2": [92, 92, 94, 94, 138, 139, 139, 154, 155, 159, 159, 164, 164, 165, 166, 169, 169, 173, 173, 176, 177, 190, 190, 195, 195, 202, 217, 217, 217, 221, 223, 223, 223, 225, 225, 226, 226, 233, 234, 234, 240, 242, 242, 242, 248, 249, 249, 256, 256, 262, 262, 273, 275, 275, 277, 277, 289, 290, 292, 293, 297, 297, 303, 303, 306, 312, 312, 315, 315, 486, 489, 489, 493, 493, 500, 576, 576, 578, 578, 578, 579, 583, 588, 588, 588, 594, 594]}}, "density_of_states": {"bin_width_cm-1": 40, "percent_of_modes": [0, 1, 3, 10, 14, 19, 17, 14, 1, 0, 0, 0, 7, 0, 14]}, "mean_frequency_cm-1": 290, "mean_frequency_by_element_cm-1": {"V": 212, "Co": 229, "B": 529}, "debye_temperature_of_the_mean_frequency_K": 556, "widest_gap_cm-1": 148, "branch_groups": [{"branches": 69, "range_cm-1": [0, 334], "kinetic_energy_percent": {"Co": 89}}, {"branches": 6, "range_cm-1": [482, 502], "kinetic_energy_percent": {"B": 91}}, {"branches": 12, "range_cm-1": [573, 594], "kinetic_energy_percent": {"B": 94}}], "zero_point_energy_meV_per_atom": 53.9, "vibrational_free_energy_meV_per_atom": {"50 K": 54, "100 K": 53, "200 K": 43, "298 K": 24, "600 K": -71, "1000 K": -254}, "vibrational_entropy_J_per_K_mol_atoms": {"50 K": 0.7, "100 K": 4.6, "200 K": 14.0, "298 K": 21.7, "600 K": 37.5, "1000 K": 49.9}, "isochoric_heat_capacity_J_per_K_mol_atoms": {"50 K": 2.3, "100 K": 9.4, "200 K": 17.6, "298 K": 20.9, "600 K": 23.8, "1000 K": 24.5}, "isochoric_specific_heat_at_298_K_J_per_g_K": 0.431, "mean_on_site_force_constant_N_per_m": {"V": 144, "Co": 202, "B": 184}, "rms_displacement_along_one_axis_at_298_K_Å": {"V": 0.067, "Co": 0.061, "B": 0.069}, "rms_displacement_along_one_axis_at_0_K_Å": {"V": 0.041, "Co": 0.038, "B": 0.057}}, "ground_state": {"method": "r²SCAN", "program": "dft", "energy_above_hull_meV_per_atom": 40, "magnetic_order": "ferrimagnetic"}, "notes_on_the_results": {"notes": ["The zone's boundary is listed only where a wave doubles the cell. The softest mode there has 96% of its kinetic energy on Co, and moves the atoms mostly across the wavevector. Co moves furthest."]}, "run_times": {"this_property": ["r²SCAN single point, 7 runs (29 atoms, 8×8×8 k-mesh, spin-polarised): 23 s to 13 min each on 16 vCPUs, summing to 57 min.", "r²SCAN single point, 19 runs (58 atoms, 256 k-points, spin-polarised): 13 to 34 min each on 32 vCPUs, summing to 7.7 h.", "phonopy, phonon spectrum and thermal properties from given force constants (29 atoms): 4 s on 4 vCPUs (Intel Xeon).", "phonopy, phonon density of states from given force constants (29 atoms): 4 s on 4 vCPUs (Intel Xeon).", "phonopy, phonon dispersion from given force constants (29 atoms): 3 s on 4 vCPUs (Intel Xeon).", "Together these used 263 vCPU-hours."]}}